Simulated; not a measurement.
{"material": "amorphous SiO₂/largely crystalline HfO₂ with an oxide layer of 75% Ga and 25% Y", "family": "dipole layers between amorphous silica and largely crystalline hafnia", "design": {"dopant": "Ga", "codopant": "Y", "share": 25}, "added_cations_1e14_per_cm2": {"Ga": 5.44, "Y": 1.81}, "method": "Learned potentials made this structure. NEP89 quenched the two films, and PET-MAD relaxed them, and then, with every mass set to 25 u, melted the middle of the stack at 5000 K, held it at 3200 K for 4.5 ps, cooled it to 1400 K in 9 ps and then to 100 K, and relaxed it. r²SCAN at 500 eV (PAW, Γ point, dipole correction) then relaxed it for up to 12 steps, towards 0.12 eV/Å. Atoms tagged 0 stayed where the potentials put them, and those tagged 2 moved as one body. The undoped stacks' and crystalline oxides' values were calculated beforehand in the DFT code, with the same PAW files. A threshold shift is the vacuum step of a blank, which is the same stack with a layer of HfO₂, less this stack's.", "check_against_measurements": "This method missed its check: for six elements, differences between mean shifts were 0.32 V off, where 0.25 was allowed and predicting no change gives 0.44. That supports a large change's direction, and not its size. The other quantities are unchecked. No measured shift was compared for Ga. Measured with Y alone, in other stacks: −0.14 V for 0.1 nm of its oxide, and −0.22 V for 0.7 nm (Zheng et al., IEEE Transactions on Electron Devices, 2022).", "limits": "There is no silicon channel, gate metal or fixed charge, and the layer was put at the interface by hand. The potentials have no explicit long-range electrostatics. PET-MAD's energies favour large dipoles more than r²SCAN's do, so it probably exaggerates differences between layers. The slab's free faces can set its gap. The melt's height is fixed by an assumed volume for each oxide, which the added thickness mostly repeats.", "note": "This is one small glass. Its step scatters from glass to glass by 0.6 to 1.2 V, depending on the layer, so only the mean of many is a prediction. A state's shares are as the DFT code divides it among the atoms, and another division would give other shares.", "zero_of_the_shifts": "The blank only adds HfO₂ to HfO₂, which should shift nothing, yet its vacuum step lies 0.26 ± 0.05 V from that of the stack with no layer, for an unknown cause. So the zero of these shifts is unsure by about that much, and those from the blank were mostly more negative than the measured ones. This layer's mean shift is negative from the blank and positive from the stack with no layer, so the calculation doesn't show which way it moves a threshold.", "threshold_shift_of_all_cells_V": {"mean": -0.03, "standard_error": 0.063, "cells": 128, "mean_from_the_stack_with_no_layer": 0.234}, "r2SCAN": {"vacuum_step_hafnia_less_silica_eV": -1.436, "slab_gap_eV": 4.084, "highest_filled_state_shares": {"Si": 0.04, "O": 0.95, "Hf": 0.0, "Ga": 0.0, "Y": 0.01}, "lowest_empty_state_shares": {"Si": 0.02, "O": 0.56, "Hf": 0.25, "Ga": 0.16, "Y": 0.01}, "threshold_shift_V": 0.188, "largest_force_left_eV_per_angstrom": 0.101, "dopants": {"Ga": {"effective_coordination_number": 4.21, "oxygen_bond_angstrom": 1.866, "share_of_its_oxygens_on_Si": 0.35, "share_of_its_oxygens_on_Hf": 0.6}, "Y": {"effective_coordination_number": 5.4, "oxygen_bond_angstrom": 2.251, "share_of_its_oxygens_on_Si": 0.5, "share_of_its_oxygens_on_Hf": 0.2}}, "Si_O_Si_bridges": 42, "oxygens_on_one_Si": 12, "O_O_bonds": 0}, "structure_from_the_learned_potentials": {"cell_angstrom": [10.5, 10.5, 29.0], "elements": "Si O O O O O O Si O Si O O Si O Si Si O O O O O O O Si O Si Si Si O Si O O Si O Si O O O Si Si O O O O O O Si Si O O O O O O Si Si O O O O O Si Si O O O O Si O Si O Si Hf O O Hf O O Hf Hf Hf O O Hf O O Hf O O O O O O Hf Hf O O Hf O O O O O O O O Hf O O Hf O O Hf Hf O O Hf O O O O O O Hf O Hf O O O Hf O O O Hf Hf Hf Hf O O O O O Hf Hf O O O O Ga O Ga O O O O O Y Ga Ga Ga Y O Ga O", "tags": "11101010101011101001100101010110001111101001011000011100110100110100000121111222111222112121221211121112111222122122121122212111121221212121222211111111111111111111", "positions_angstrom": [[6.781, 3.565, 12.011], [2.999, 9.584, 11.532], [10.379, 5.268, 14.259], [4.388, 4.452, 6.326], [2.247, 7.165, 11.993], [7.135, 4.186, 6.259], [0.307, 0.431, 10.563], [8.097, 5.47, 6.635], [7.468, 2.111, 12.244], [2.338, 1.19, 6.071], [6.485, 1.229, 10.048], [5.652, 2.505, 7.704], [5.558, 7.441, 9.915], [7.034, 6.751, 10.028], [8.838, 9.294, 15.987], [0.326, 8.301, 8.696], [8.404, 10.262, 11.396], [5.387, 7.601, 8.304], [7.51, 8.94, 7.237], [4.819, 0.756, 11.891], [2.717, 4.678, 11.761], [2.685, 3.723, 8.039], [7.8, 0.941, 7.828], [10.46, 2.038, 10.637], [9.202, 10.196, 5.682], [7.84, 1.229, 10.951], [0.176, 9.542, 6.013], [3.439, 6.069, 11.887], [9.549, 5.746, 5.934], [4.084, 2.162, 11.376], [8.252, 7.814, 15.886], [5.148, 8.707, 6.042], [6.307, 1.23, 8.475], [0.181, 9.492, 7.627], [1.793, 8.525, 11.305], [7.061, 4.227, 13.531], [9.579, 8.602, 9.711], [4.464, 6.506, 10.683], [7.307, 5.274, 9.397], [5.132, 10.328, 6.298], [0.014, 2.736, 12.062], [1.743, 5.409, 6.098], [5.978, 4.854, 8.54], [2.935, 2.22, 12.5], [0.517, 6.892, 7.905], [3.485, 2.017, 9.865], [3.776, 5.79, 14.884], [0.481, 6.482, 6.331], [0.49, 7.967, 5.546], [2.345, 2.781, 5.613], [3.814, 0.568, 5.753], [5.472, 8.898, 10.648], [1.62, 8.393, 9.685], [8.927, 2.038, 10.083], [2.765, 4.144, 6.468], [6.256, 7.944, 6.973], [7.468, 4.355, 10.753], [7.769, 0.038, 15.939], [8.501, 5.274, 8.21], [5.212, 3.33, 11.65], [6.557, 0.323, 5.636], [7.849, 10.387, 6.566], [4.606, 9.638, 11.796], [0.334, 8.887, 11.976], [1.267, 0.123, 5.441], [0.928, 2.721, 9.561], [5.297, 0.058, 7.924], [2.272, 2.344, 8.784], [1.971, 1.234, 7.654], [5.749, 4.013, 7.15], [7.004, 6.656, 6.355], [9.85, 9.665, 10.927], [9.845, 2.151, 23.124], [9.615, 1.467, 18.022], [6.963, 5.768, 17.869], [0.366, 5.669, 19.457], [4.533, 0.369, 19.681], [3.448, 3.9, 23.55], [2.005, 7.398, 22.029], [4.596, 5.648, 23.117], [2.885, 7.131, 18.07], [2.255, 5.254, 14.993], [1.785, 7.124, 19.739], [9.844, 5.65, 23.132], [5.845, 5.649, 21.532], [5.887, 0.398, 23.498], [0.336, 2.293, 19.435], [1.71, 3.857, 19.892], [8.696, 7.401, 23.559], [4.105, 5.496, 17.919], [8.699, 0.407, 23.558], [1.437, 2.486, 17.702], [8.697, 3.899, 23.554], [4.594, 9.146, 23.122], [7.973, 0.318, 18.193], [0.595, 9.144, 21.547], [6.48, 1.533, 17.62], [8.847, 4.202, 14.856], [3.988, 7.16, 15.796], [0.638, 3.902, 23.497], [6.893, 7.4, 19.887], [2.502, 9.355, 14.362], [7.407, 3.683, 16.269], [3.123, 9.147, 21.735], [9.652, 2.483, 15.0], [10.147, 9.895, 15.225], [2.934, 0.436, 18.281], [8.375, 2.152, 21.735], [0.639, 0.4, 23.497], [7.261, 7.4, 22.025], [4.43, 3.829, 19.753], [3.447, 7.398, 23.549], [9.846, 9.15, 23.134], [5.612, 5.569, 19.41], [8.374, 9.152, 21.748], [3.119, 5.649, 21.733], [0.433, 1.516, 16.156], [0.602, 2.149, 21.541], [6.977, 3.781, 19.56], [7.185, 0.606, 19.954], [0.593, 5.653, 21.545], [3.126, 2.147, 21.74], [5.888, 3.905, 23.497], [5.574, 2.129, 19.409], [3.448, 0.396, 23.553], [5.296, 8.96, 19.54], [4.004, 2.137, 17.886], [9.507, 5.03, 16.644], [9.207, 9.282, 17.626], [7.262, 0.402, 22.03], [4.382, 7.199, 19.627], [8.373, 5.652, 21.744], [5.887, 7.395, 23.493], [7.944, 7.517, 17.999], [7.258, 3.902, 22.025], [3.001, 3.858, 18.278], [4.594, 2.149, 23.129], [9.461, 6.86, 18.995], [5.848, 2.155, 21.547], [5.015, 9.148, 13.281], [0.638, 7.401, 23.507], [5.848, 9.145, 21.54], [2.01, 3.898, 22.024], [2.011, 0.398, 22.026], [1.242, 7.499, 16.536], [4.211, 6.188, 13.36], [3.566, 9.031, 18.19], [1.852, 2.1, 14.943], [8.169, 4.291, 17.967], [1.619, 10.446, 16.824], [0.684, 5.774, 15.956], [6.624, 9.156, 18.056], [4.631, 4.58, 15.465], [4.572, 10.179, 15.895], [9.642, 3.959, 19.181], [1.545, 5.35, 17.747], [1.456, 3.752, 13.238], [6.013, 3.592, 15.065], [1.269, 9.054, 15.627], [6.047, 0.71, 15.985], [3.473, 0.925, 14.142], [5.465, 1.906, 14.74], [4.191, 8.688, 14.836], [1.689, 0.701, 19.784]]}, "structure_after_r2SCAN": {"cell_angstrom": [10.5, 10.5, 29.0], "elements": "Si O O O O O O Si O Si O O Si O Si Si O O O O O O O Si O Si Si Si O Si O O Si O Si O O O Si Si O O O O O O Si Si O O O O O O Si Si O O O O O Si Si O O O O Si O Si O Si Hf O O Hf O O Hf Hf Hf O O Hf O O Hf O O O O O O Hf Hf O O Hf O O O O O O O O Hf O O Hf O O Hf Hf O O Hf O O O O O O Hf O Hf O O O Hf O O O Hf Hf Hf Hf O O O O O Hf Hf O O O O Ga O Ga O O O O O Y Ga Ga Ga Y O Ga O", "tags": "11101010101011101001100101010110001111101001011000011100110100110100000121111222111222112121221211121112111222122122121122212111121221212121222211111111111111111111", "positions_angstrom": [[6.714, 3.526, 11.91], [2.97, 9.572, 11.539], [10.245, 5.1, 14.074], [4.388, 4.452, 6.326], [2.215, 7.115, 11.933], [7.135, 4.186, 6.259], [0.287, 0.387, 10.518], [8.097, 5.47, 6.635], [7.437, 2.1, 12.204], [2.338, 1.19, 6.071], [6.468, 1.182, 10.046], [5.652, 2.505, 7.704], [5.543, 7.4, 9.904], [7.022, 6.724, 10.045], [8.537, 9.056, 15.669], [0.326, 8.301, 8.696], [8.397, 10.239, 11.401], [5.387, 7.601, 8.304], [7.51, 8.94, 7.237], [4.791, 0.708, 11.832], [2.641, 4.624, 11.62], [2.685, 3.723, 8.039], [7.8, 0.941, 7.828], [10.425, 1.987, 10.582], [9.202, 10.196, 5.682], [7.83, 1.193, 10.932], [0.176, 9.542, 6.013], [3.382, 5.997, 11.788], [9.549, 5.746, 5.934], [4.059, 2.102, 11.31], [7.914, 7.592, 15.546], [5.148, 8.707, 6.042], [6.307, 1.23, 8.475], [0.181, 9.492, 7.627], [1.772, 8.499, 11.3], [6.885, 4.209, 13.415], [9.563, 8.565, 9.7], [4.43, 6.456, 10.619], [7.311, 5.266, 9.382], [5.132, 10.328, 6.298], [-0.08, 2.655, 12.014], [1.743, 5.409, 6.098], [5.978, 4.854, 8.54], [2.881, 2.177, 12.392], [0.517, 6.892, 7.905], [3.491, 1.949, 9.801], [3.663, 5.664, 14.77], [0.481, 6.482, 6.331], [0.49, 7.967, 5.546], [2.345, 2.781, 5.613], [3.814, 0.568, 5.753], [5.461, 8.842, 10.659], [1.618, 8.407, 9.678], [8.897, 1.983, 10.026], [2.765, 4.144, 6.468], [6.256, 7.944, 6.973], [7.472, 4.313, 10.706], [7.491, -0.175, 15.665], [8.501, 5.274, 8.21], [5.166, 3.288, 11.521], [6.557, 0.323, 5.636], [7.849, 10.387, 6.566], [4.587, 9.596, 11.778], [0.313, 8.861, 11.965], [1.267, 0.123, 5.441], [0.921, 2.702, 9.556], [5.297, 0.058, 7.924], [2.272, 2.344, 8.784], [1.971, 1.234, 7.654], [5.749, 4.013, 7.15], [7.004, 6.656, 6.355], [9.83, 9.631, 10.913], [9.506, 1.898, 22.838], [9.359, 1.174, 17.758], [6.637, 5.512, 17.585], [0.025, 5.432, 19.186], [4.253, 0.146, 19.388], [3.108, 3.647, 23.265], [1.666, 7.145, 21.743], [4.256, 5.395, 22.831], [2.576, 6.923, 17.861], [2.132, 5.15, 14.846], [1.443, 6.883, 19.494], [9.504, 5.397, 22.847], [5.506, 5.396, 21.246], [5.548, 0.145, 23.212], [0.054, 2.033, 19.15], [1.39, 3.617, 19.619], [8.356, 7.148, 23.273], [3.779, 5.285, 17.685], [8.36, 0.154, 23.273], [1.15, 2.269, 17.424], [8.357, 3.646, 23.268], [4.255, 8.892, 22.837], [7.698, 0.052, 17.919], [0.256, 8.89, 21.261], [6.249, 1.335, 17.376], [8.661, 4.092, 14.656], [3.848, 7.025, 15.69], [0.299, 3.649, 23.211], [6.573, 7.152, 19.586], [2.313, 9.138, 14.175], [7.242, 3.421, 16.052], [2.784, 8.894, 21.449], [9.425, 2.361, 14.814], [9.864, 9.652, 14.924], [2.686, 0.216, 17.971], [8.035, 1.898, 21.449], [0.3, 0.147, 23.211], [6.921, 7.147, 21.74], [4.123, 3.593, 19.488], [3.108, 7.145, 23.264], [9.507, 8.896, 22.848], [5.295, 5.346, 19.141], [8.034, 8.899, 21.462], [2.78, 5.396, 21.448], [0.162, 1.306, 15.893], [0.262, 1.896, 21.256], [6.674, 3.568, 19.349], [6.898, 0.334, 19.674], [0.254, 5.4, 21.259], [2.786, 1.894, 21.454], [5.549, 3.652, 23.212], [5.285, 1.905, 19.134], [3.108, 0.143, 23.268], [5.006, 8.725, 19.252], [3.737, 1.939, 17.603], [9.199, 5.001, 16.421], [8.914, 9.012, 17.306], [6.922, 0.148, 21.745], [4.064, 6.978, 19.401], [8.033, 5.398, 21.458], [5.548, 7.142, 23.207], [7.648, 7.249, 17.668], [6.919, 3.648, 21.739], [2.704, 3.632, 18.023], [4.255, 1.895, 22.844], [9.12, 6.636, 18.765], [5.509, 1.902, 21.261], [4.926, 9.122, 13.286], [0.298, 7.148, 23.221], [5.509, 8.891, 21.254], [1.67, 3.645, 21.739], [1.671, 0.144, 21.74], [0.998, 7.329, 16.317], [4.143, 6.076, 13.264], [3.279, 8.802, 17.944], [1.617, 1.915, 14.729], [7.87, 4.069, 17.725], [1.335, 10.224, 16.552], [0.467, 5.617, 15.752], [6.34, 8.895, 17.759], [4.495, 4.433, 15.335], [4.257, 10.104, 15.803], [9.339, 3.706, 18.869], [1.23, 5.131, 17.5], [1.388, 3.684, 13.114], [5.834, 3.42, 14.876], [0.993, 8.848, 15.355], [5.797, 0.56, 15.737], [3.229, 0.744, 13.953], [5.231, 1.764, 14.504], [3.989, 8.568, 14.759], [1.417, 0.472, 19.477]]}, "run_times": ["melt and quench of 2 cells with the learned potential PET-MAD, 64 runs (164 atoms): 2,656 to 9,174 s each on 4 vCPUs (AMD EPYC, Intel Xeon).", "r²SCAN relaxation, 128 runs (164 atoms): 116 to 869 s each on 16 vCPUs (AMD EPYC, Intel Xeon).", "HSE06 single point, 4 runs (164 atoms): 796 to 1,583 s each on 16 vCPUs (Intel Xeon)."]}